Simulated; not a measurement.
{"formula": "PdCr2S4", "space_group": "Fd-3m", "property": "electric field gradients and quadrupole couplings", "method": {"name": "r²SCAN", "program": "dft", "known_error": "In our tests on 74 crystals, none a known magnet or with a U, 83 quadrupole couplings lay typically 10% from the measured ones, but small ones can be far off, and in four salts with nearly degenerate d orbitals Fe's Mössbauer splittings were mostly 1.6 to 3 times too large."}, "notes": ["The gradients are for atoms at rest. Vzz is the tensor's principal value of largest size. A coupling is the size of eQVzz/h, for the isotope's tabulated quadrupole moment Q (Stone, IAEA, INDC(NDS)-0833, 2021).", "The gradients are those of the magnetic state, whose order, uneven filling of the orbitals or slight distortion can give a site a gradient or an asymmetry that the structure's symmetry forbids. Where it makes a site's atoms differ, the largest is given. An NQR line leaves out the hyperfine field of that order, which would split it.", "The remaining notes are on the crystal's structure and ground state.", "Without a U, r²SCAN can turn an insulating sulfide or selenide with moments into a metal, as r²SCAN did GaV₄S₈ in our tests, though most such metals had no gap in HSE06 either.", "r²SCAN can give a metal moments that are too large, or that the real one lacks, and can choose the wrong order."], "caution": "Some of these results are doubtful; see the notes after them.", "structure": {"origin_choice": 2, "cell": {"a": 9.968}, "sites": [["Pd", "8a", 0.125, 0.125, 0.125], ["Cr", "16d", 0.5, 0.5, 0.5], ["S", "32e", 0.261, 0.261, 0.261]], "relaxed_in": "r²SCAN", "starting_structure": "a calculated one from the Alexandria database"}, "values": {"sites": {"Pd": {"Vzz_1e21_V_per_m2": 0.0}, "Cr": {"Vzz_1e21_V_per_m2": -0.74, "asymmetry": 0.0, "isotope": "53Cr", "quadrupole_coupling_size_MHz": 2.68, "highest_NQR_line_MHz": 1.34}, "S": {"Vzz_1e21_V_per_m2": 4.28, "asymmetry": 0.0, "Vzz_axis": "along ⟨111⟩ (towards a neighbouring Pd)", "isotope": "33S", "quadrupole_coupling_size_MHz": 7.19, "highest_NQR_line_MHz": 3.59}}}, "ground_state": {"method": "r²SCAN", "program": "dft", "energy_above_hull_meV_per_atom": 83, "magnetic_order": "ferrimagnetic"}, "notes_on_the_results": {"notes": ["Among the atoms of S, Vzz lies along 4 different directions.", "By Löwdin's projections, S's p orbital along the axis of Vzz holds 1.49 electrons, and the two across it 1.56 each on average. These counts move charge from anions to cations, so they compare only between sites with like neighbours, and to about 0.03 electron. In our tests an imbalance of under 0.2 electron followed the gradient poorly.", "At Cr, a coarser mesh of k-points may change the gradient by up to a quarter, or by 0.04 × 10²¹ V/m² where it is small."]}, "run_times": {"this_property": ["r²SCAN single point with electric field gradients (14 atoms, 9×9×9 k-mesh, spin-polarised): 22 s on 16 vCPUs (AMD EPYC).", "r²SCAN single point with electric field gradients (14 atoms, 7×7×7 k-mesh, spin-polarised): 34 s on 4 vCPUs (AMD EPYC).", "r²SCAN single point (14 atoms, 7×7×7 k-mesh, spin-polarised): 38 s on 4 vCPUs (AMD EPYC).", "Together these used 11 vCPU-minutes."]}}